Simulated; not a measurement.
{"formula": "Li6FeCl8", "space_group": "I4/mmm", "property": "a calculation that gave no result", "of": {"calculation": "spin-polarised G₀W₀", "settings": {"start": "r²SCAN"}}, "method": {"name": "spin-polarised G₀W₀, for the crystal as relaxed in r²SCAN+U (U = 2.5 eV on Fe)", "program": "VASP 6.6.1"}, "notes": ["The remaining notes are on the crystal's structure and ground state.", "In our tests on five chlorides and bromides, the gap in r²SCAN with a U was up to 1.5 eV too narrow.", "r²SCAN+U can choose the wrong magnetic order, or give one to a crystal that really has none.", "With a U, an order of the d orbitals can distort a crystal far more than it really does."], "structure": {"cell": {"a": 7.243, "c": 10.289}, "sites": [["Li", "4c", 0, 0.5, 0], ["Li", "8f", 0.25, 0.25, 0.25], ["Fe", "2a", 0, 0, 0], ["Cl", "4d", 0, 0.5, 0.25], ["Cl", "4e", 0, 0, 0.2433], ["Cl", "8h", 0.242, 0.242, 0]], "relaxed_in": "r²SCAN+U (U = 2.5 eV on Fe)", "starting_structure": "a calculated one from the Materials Project"}, "ground_state": {"method": "r²SCAN+U", "program": "our DFT code", "energy_above_hull_meV_per_atom": 2, "magnetic_order": "antiferromagnetic"}, "notes_on_the_results": {"notes": ["In VASP the d electrons didn't stay in the orbitals that they fill in the ground state.", "The remaining notes are on the crystal's structure and ground state.", "The crystal's structure is within 0.1 Å of space group Fm-3m.", "The crystal's relaxation began in space group Fm-3m with 15 atoms in the primitive cell, and didn't keep that symmetry.", "The spins lie 7.2 Å or more apart and hardly couple, so they would be paramagnetic at all but the lowest temperatures."]}, "run_times": {"this_calculation": ["VASP, G₀W₀@r²SCAN quasiparticle energies with ground states in r²SCAN+U and r²SCAN (30 atoms, 2 k-points, 1,312 bands, 100 eV screening cutoff, spin-polarised): 39 min on 16 vCPUs (AMD EPYC)."]}}